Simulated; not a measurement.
{"formula": "Ca2Zn5In", "space_group": "Cmcm", "property": "electric field gradients and quadrupole couplings", "method": {"name": "r²SCAN", "program": "dft", "known_error": "In our tests on 74 crystals, 83 quadrupole couplings of various elements lay typically 10% from the measured ones, and within 25% four times in five, though small ones can be far off."}, "notes": ["The gradients are for atoms at rest. Vzz is the tensor's principal value of largest size. A coupling is the size of eQVzz/h, for the isotope's tabulated quadrupole moment Q (Stone, IAEA, INDC(NDS)-0833, 2021). A site's number counts its element's sites in the structure's order.", "Spin–orbit coupling is left out, which can move the gradients at and beside In. In our tests it moved some heavy elements' by next to nothing, and Bi's in Bi₂Se₃ by over half."], "caution": "Some of these results are doubtful; see the notes after them.", "values": {"sites": {"Ca1": {"Vzz_1e21_V_per_m2": -1.78, "asymmetry": 0.08, "isotope": "43Ca", "quadrupole_coupling_size_MHz": 1.76, "highest_NQR_line_MHz": 0.376}, "Ca2": {"Vzz_1e21_V_per_m2": 0.82, "asymmetry": 0.66, "isotope": "43Ca", "quadrupole_coupling_size_MHz": 0.805, "highest_NQR_line_MHz": 0.165}, "Zn1": {"Vzz_1e21_V_per_m2": 2.29, "asymmetry": 0.73, "isotope": "67Zn", "quadrupole_coupling_size_MHz": 6.75, "highest_NQR_line_MHz": 1.87}, "Zn2": {"Vzz_1e21_V_per_m2": 3.56, "asymmetry": 0.56, "isotope": "67Zn", "quadrupole_coupling_size_MHz": 10.5, "highest_NQR_line_MHz": 2.98}, "Zn3": {"Vzz_1e21_V_per_m2": 3.57, "asymmetry": 0.3, "isotope": "67Zn", "quadrupole_coupling_size_MHz": 10.5, "highest_NQR_line_MHz": 3.1}, "In": {"Vzz_1e21_V_per_m2": 8.26, "asymmetry": 0.18, "Vzz_axis": "along a", "isotope": "115In", "quadrupole_coupling_size_MHz": 154, "highest_NQR_line_MHz": 25.6}}}, "structure": {"cell": {"a": 4.374, "b": 16.243, "c": 9.243}, "sites": [["Ca", "4a", 0, 0, 0], ["Ca", "4c", 0, 0.2029, 0.25], ["Zn", "4c", 0, 0.3915, 0.25], ["Zn", "8f", 0, 0.1846, 0.6122], ["Zn", "8f", 0, 0.3427, 0.5132], ["In", "4c", 0, 0.5573, 0.25]], "relaxed_in": "r²SCAN", "starting_structure": "a calculated one from the Alexandria database"}, "ground_state": {"method": "r²SCAN", "program": "dft", "energy_above_hull_meV_per_atom": 37, "magnetic_order": "none"}, "notes_on_the_results": {"notes": ["By Löwdin's projections, In's p orbital along the axis of Vzz holds 0.94 electrons, and the two across it 1.08 each on average. These counts move charge from anions to cations, so they compare only between sites with like neighbours, and to about 0.03 electron. In our tests an imbalance of under 0.2 electron followed the gradient poorly.", "At Ca1, Ca2, Zn1, Zn2 and Zn3, a coarser mesh of k-points may change the gradient by up to a quarter, or by 0.04 × 10²¹ V/m² where it is small."]}, "run_times": {"this_property": ["r²SCAN single point with electric field gradients, 2 runs (16 atoms): 19 s (270 k-points) and 32 s (600 k-points) on 16 vCPUs (AMD EPYC).", "r²SCAN single point (16 atoms, 270 k-points): 27 s on 16 vCPUs (AMD EPYC).", "Together these used 21 vCPU-minutes."]}}